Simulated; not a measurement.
{"material": "amorphous SiO₂/largely crystalline HfO₂ with an oxide layer of 75% Lu and 25% Ho", "family": "dipole layers between amorphous silica and largely crystalline hafnia", "design": {"dopant": "Ho", "codopant": "Lu", "share": 75}, "added_cations_1e14_per_cm2": {"Ho": 1.81, "Lu": 5.44}, "method": "Learned potentials made this structure. NEP89 quenched the two films, and PET-MAD relaxed them, and then, with every mass set to 25 u, melted the middle of the stack at 5000 K, held it at 3200 K for 4.5 ps, cooled it to 1400 K in 9 ps and then to 100 K, and relaxed it. r²SCAN in our DFT code at 500 eV (PAW, Γ point, dipole correction) then relaxed it for up to 12 steps, towards 0.12 eV/Å. Atoms tagged 0 stayed where the potentials put them, and those tagged 2 moved as one body. The undoped stacks' and crystalline oxides' values were calculated beforehand in our DFT code, with the same PAW files. A threshold shift is the vacuum step of a blank, which is the same stack with a layer of HfO₂, less this stack's. The learned potential is poor for open 4f shells, so it melted Y in place of Ho, and only the DFT relaxation tells the two apart. There Ho is trivalent, with its 4f electrons held in the core, so their levels are left out of the gap.", "check_against_measurements": "This method missed its check: for six elements, differences between mean shifts were 0.32 V off, where 0.25 was allowed and predicting no change gives 0.44. That supports a large change's direction, and not its size. The other quantities are unchecked. No measured shift was compared for Ho. No measured shift was compared for Lu.", "limits": "There is no silicon channel, gate metal or fixed charge, and the layer was put at the interface by hand. The potentials have no explicit long-range electrostatics. PET-MAD's energies favour large dipoles more than r²SCAN's do, so it probably exaggerates differences between layers. The slab's free faces can set its gap. The melt's height is fixed by an assumed volume for each oxide, which the added thickness mostly repeats.", "note": "This is one small glass. Its step scatters from glass to glass by 0.6 to 1.2 V, depending on the layer, so only the mean of many is a prediction. A state's shares are as our DFT code divides it among the atoms, and another division would give other shares.", "caution": "Some of these results are doubtful; see the notes after them.", "zero_of_the_shifts": "The blank only adds HfO₂ to HfO₂, which should shift nothing, yet its vacuum step lies 0.26 ± 0.05 V from that of the stack with no layer, for an unknown cause. So the zero of these shifts is unsure by about that much, and those from the blank were mostly more negative than the measured ones. This layer's mean shift is negative from the blank and positive from the stack with no layer, so the calculation doesn't show which way it moves a threshold.", "threshold_shift_of_all_cells_V": {"mean": -0.136, "standard_error": 0.077, "cells": 128, "mean_from_the_stack_with_no_layer": 0.129}, "r2SCAN": {"vacuum_step_hafnia_less_silica_eV": -1.135, "slab_gap_eV": 4.165, "highest_filled_state_shares": {"O": 0.9, "Si": 0.02, "Hf": 0.0, "Lu": 0.07, "Ho": 0.01}, "lowest_empty_state_shares": {"O": 0.4, "Si": 0.0, "Hf": 0.59, "Lu": 0.01, "Ho": 0.0}, "threshold_shift_V": -0.473, "largest_force_left_eV_per_angstrom": 0.086, "dopants": {"Ho": {"effective_coordination_number": 4.95, "oxygen_bond_angstrom": 2.224, "share_of_its_oxygens_on_Si": 0.73, "share_of_its_oxygens_on_Hf": 0.18}, "Lu": {"effective_coordination_number": 5.37, "oxygen_bond_angstrom": 2.203, "share_of_its_oxygens_on_Si": 0.47, "share_of_its_oxygens_on_Hf": 0.53}}, "Si_O_Si_bridges": 40, "oxygens_on_one_Si": 16, "O_O_bonds": 0}, "structure_from_the_learned_potentials": {"cell_angstrom": [10.5, 10.5, 29.0], "elements": "O O O Si O Si O Si O O O Si Si O Si O Si O O Si O O O Si Si O O O Si Si O Si O Si O Si O Si O Si O O Si O Si O O O O Si O O O O O O O O O O Si O Si O Si O O O O O Si O Hf Hf O Hf O O O O O O Hf O Hf Hf O Hf O Hf O O O O O Hf Hf Hf O O Hf O Hf O O O O Hf Hf O O O Hf O O O Hf O O Hf O O O Hf O O O O O O Hf O Hf O O O Hf O O Hf O O Hf O O O Lu O O O O O O O Lu Ho Lu Ho Lu Lu O Lu O O", "tags": "11101001101000111110100100000011100101010110010010110101001111001000111022211212212212111122111211121212112121212212112221222121211121221212122111111111111111111111", "positions_angstrom": [[2.372, 6.034, 10.006], [3.56, 3.884, 12.624], [3.69, 1.487, 11.558], [3.048, 6.274, 8.55], [6.175, 8.318, 10.233], [3.704, 4.766, 6.085], [3.866, 1.414, 7.596], [7.917, 9.579, 16.265], [0.228, 7.503, 11.096], [5.513, 8.206, 5.471], [6.503, 4.674, 12.306], [8.765, 9.824, 6.403], [5.03, 0.634, 8.412], [2.208, 0.648, 5.647], [3.082, 0.666, 15.727], [3.124, 9.768, 14.825], [5.648, 7.214, 9.144], [10.12, 10.22, 11.288], [8.745, 1.433, 9.836], [8.962, 6.721, 6.594], [6.478, 10.217, 12.067], [8.94, 5.704, 7.874], [10.147, 10.12, 5.559], [1.327, 6.316, 11.2], [7.987, 1.631, 8.39], [7.657, 6.452, 5.624], [0.04, 3.918, 9.031], [5.44, 9.821, 7.521], [5.764, 9.775, 5.914], [8.961, 4.293, 8.671], [1.443, 0.714, 16.079], [6.105, 8.667, 11.848], [1.346, 9.049, 12.993], [3.611, 1.467, 5.995], [2.461, 5.691, 5.482], [6.383, 4.539, 10.718], [8.666, 0.412, 7.593], [10.234, 1.083, 10.404], [1.766, 6.825, 7.729], [2.058, 10.262, 9.063], [6.324, 6.992, 7.668], [7.862, 4.304, 9.927], [3.734, 3.037, 11.201], [6.371, 1.542, 8.463], [6.106, 6.777, 6.062], [9.098, 9.324, 13.744], [8.414, 3.063, 7.741], [5.112, 5.533, 5.659], [1.034, 1.012, 9.426], [1.471, 6.856, 6.12], [3.734, 10.433, 9.306], [1.826, 9.229, 10.296], [4.819, 0.511, 5.319], [0.606, 4.851, 11.478], [8.879, 8.308, 6.999], [5.161, 3.419, 10.467], [3.632, 4.993, 7.706], [3.628, 3.132, 5.673], [2.1, 6.469, 12.593], [0.121, 2.402, 11.292], [0.739, 9.022, 11.488], [4.618, 8.547, 12.534], [1.202, 9.896, 6.065], [1.726, 8.403, 5.586], [8.328, 7.898, 13.863], [1.096, 9.805, 7.67], [4.09, 7.516, 8.749], [7.354, 10.024, 5.586], [6.141, 1.954, 13.558], [2.425, 3.376, 10.253], [0.838, 3.592, 10.428], [10.402, 6.494, 5.853], [4.202, 9.401, 23.247], [9.458, 9.396, 23.259], [5.348, 0.648, 23.681], [2.962, 9.433, 19.599], [2.044, 5.756, 17.768], [0.422, 2.396, 21.863], [1.948, 4.012, 20.038], [5.674, 5.9, 21.862], [5.344, 4.151, 23.676], [5.013, 5.64, 18.362], [4.198, 5.897, 23.247], [8.204, 2.396, 21.676], [0.787, 4.156, 18.456], [1.539, 0.648, 22.145], [7.184, 4.252, 19.704], [0.824, 7.466, 18.161], [9.991, 2.527, 17.716], [8.562, 5.858, 19.534], [0.425, 9.398, 21.864], [8.199, 5.9, 21.676], [0.383, 7.721, 16.163], [9.587, 7.867, 19.225], [4.874, 2.834, 18.562], [1.534, 7.647, 22.141], [9.316, 2.888, 15.828], [8.296, 9.395, 19.601], [4.268, 0.643, 19.752], [2.908, 0.653, 23.62], [3.188, 2.39, 19.597], [0.101, 7.642, 23.674], [5.866, 7.451, 18.119], [5.344, 7.648, 23.678], [9.602, 0.395, 19.306], [7.177, 2.202, 17.737], [8.162, 0.648, 23.638], [5.624, 0.917, 18.286], [4.199, 2.397, 23.249], [1.598, 9.407, 18.019], [2.947, 5.894, 21.658], [4.724, 7.415, 16.423], [1.535, 4.146, 22.142], [2.953, 9.409, 21.66], [1.742, 0.741, 19.912], [5.679, 9.401, 21.868], [6.381, 4.155, 17.663], [7.133, 9.363, 17.749], [2.904, 4.149, 23.616], [9.456, 2.394, 23.259], [0.419, 5.895, 21.859], [9.453, 1.712, 14.328], [8.159, 7.648, 23.633], [6.79, 4.148, 22.158], [0.101, 4.145, 23.677], [9.765, 4.161, 19.808], [2.952, 2.396, 21.658], [5.102, 4.322, 16.038], [2.905, 7.65, 23.61], [7.091, 7.613, 19.958], [0.683, 0.754, 18.054], [6.996, 0.564, 19.939], [9.453, 5.894, 23.258], [4.108, 0.528, 16.993], [8.158, 4.147, 23.632], [8.208, 9.406, 21.677], [3.779, 5.727, 16.688], [0.105, 0.645, 23.68], [1.807, 7.773, 19.975], [6.794, 0.649, 22.162], [2.979, 5.85, 14.853], [5.678, 2.398, 21.869], [6.789, 7.649, 22.159], [7.493, 6.074, 17.762], [0.11, 4.323, 15.413], [7.88, 8.038, 15.557], [9.167, 6.098, 15.986], [7.117, 7.785, 12.792], [7.859, 4.199, 16.006], [3.514, 1.841, 14.71], [10.048, 5.77, 17.981], [5.757, 5.836, 9.956], [1.957, 2.459, 18.005], [7.049, 0.048, 15.352], [7.838, 0.693, 13.471], [4.538, 0.483, 13.147], [0.408, 9.556, 15.012], [1.699, 4.594, 13.718], [8.499, 2.362, 19.509], [3.15, 7.844, 13.841], [4.604, 8.633, 18.983], [5.384, 3.796, 13.876], [9.223, 6.591, 13.934], [9.424, 10.127, 16.602]]}, "structure_after_r2SCAN": {"cell_angstrom": [10.5, 10.5, 29.0], "elements": "O O O Si O Si O Si O O O Si Si O Si O Si O O Si O O O Si Si O O O Si Si O Si O Si O Si O Si O Si O O Si O Si O O O O Si O O O O O O O O O O Si O Si O Si O O O O O Si O Hf Hf O Hf O O O O O O Hf O Hf Hf O Hf O Hf O O O O O Hf Hf Hf O O Hf O Hf O O O O Hf Hf O O O Hf O O O Hf O O Hf O O O Hf O O O O O O Hf O Hf O O O Hf O O Hf O O Hf O O O Lu O O O O O O O Lu Ho Lu Ho Lu Lu O Lu O O", "tags": "11101001101000111110100100000011100101010110010010110101001111001000111022211212212212111122111211121212112121212212112221222121211121221212122111111111111111111111", "positions_angstrom": [[2.37, 6.012, 9.991], [3.614, 3.794, 12.531], [3.877, 1.427, 11.458], [3.048, 6.274, 8.55], [6.386, 8.269, 10.09], [3.704, 4.766, 6.085], [3.866, 1.414, 7.596], [8.416, 9.623, 15.917], [0.277, 7.533, 11.149], [5.513, 8.206, 5.471], [6.512, 4.719, 12.243], [8.765, 9.824, 6.403], [5.03, 0.634, 8.412], [2.208, 0.648, 5.647], [3.675, 0.673, 15.491], [3.677, 9.809, 14.56], [5.654, 7.195, 9.119], [10.24, 10.266, 11.232], [8.795, 1.435, 9.816], [8.962, 6.721, 6.594], [6.885, 10.141, 11.846], [8.94, 5.704, 7.874], [10.147, 10.12, 5.559], [1.374, 6.341, 11.21], [7.987, 1.631, 8.39], [7.657, 6.452, 5.624], [0.04, 3.918, 9.031], [5.44, 9.821, 7.521], [5.764, 9.775, 5.914], [8.961, 4.293, 8.671], [2.034, 0.811, 15.778], [6.494, 8.589, 11.694], [1.717, 9.156, 12.788], [3.611, 1.467, 5.995], [2.461, 5.691, 5.482], [6.384, 4.546, 10.67], [8.666, 0.412, 7.593], [10.316, 1.112, 10.321], [1.766, 6.825, 7.729], [2.099, 10.26, 9.0], [6.324, 6.992, 7.668], [7.867, 4.321, 9.91], [3.794, 2.978, 11.111], [6.371, 1.542, 8.463], [6.106, 6.777, 6.062], [9.55, 9.297, 13.508], [8.414, 3.063, 7.741], [5.112, 5.533, 5.659], [1.122, 1.042, 9.366], [1.471, 6.856, 6.12], [3.758, 10.413, 9.288], [1.831, 9.155, 10.134], [4.819, 0.511, 5.319], [0.704, 4.855, 11.497], [8.879, 8.308, 6.999], [5.206, 3.403, 10.383], [3.632, 4.993, 7.706], [3.628, 3.132, 5.673], [2.246, 6.531, 12.538], [0.162, 2.413, 11.24], [0.862, 9.053, 11.419], [5.031, 8.491, 12.416], [1.202, 9.896, 6.065], [1.726, 8.403, 5.586], [8.796, 7.868, 13.621], [1.096, 9.805, 7.67], [4.09, 7.516, 8.749], [7.354, 10.024, 5.586], [6.578, 1.928, 13.173], [2.46, 3.328, 10.199], [0.887, 3.617, 10.411], [10.402, 6.494, 5.853], [4.931, 9.503, 22.871], [10.188, 9.498, 22.884], [6.078, 0.75, 23.305], [3.669, 9.534, 19.219], [2.671, 5.847, 17.445], [1.152, 2.498, 21.487], [2.639, 4.098, 19.654], [6.403, 6.002, 21.486], [6.074, 4.253, 23.301], [5.657, 5.722, 18.045], [4.927, 6.0, 22.871], [8.934, 2.498, 21.3], [1.434, 4.241, 18.086], [2.269, 0.75, 21.769], [7.859, 4.325, 19.356], [1.49, 7.572, 17.805], [10.662, 2.565, 17.461], [9.233, 5.965, 19.19], [1.154, 9.5, 21.488], [8.929, 6.002, 21.3], [1.087, 7.806, 15.792], [10.271, 7.98, 18.877], [5.617, 2.855, 18.221], [2.264, 7.749, 21.765], [9.656, 2.806, 15.698], [8.978, 9.483, 19.223], [4.989, 0.739, 19.442], [3.638, 0.755, 23.244], [3.894, 2.494, 19.227], [0.831, 7.745, 23.299], [6.507, 7.523, 17.748], [6.073, 7.751, 23.302], [10.31, 0.463, 18.996], [7.93, 2.25, 17.296], [8.892, 0.751, 23.262], [6.302, 0.913, 17.958], [4.928, 2.5, 22.873], [2.261, 9.506, 17.672], [3.677, 5.997, 21.282], [5.291, 7.475, 16.107], [2.265, 4.248, 21.766], [3.683, 9.511, 21.284], [2.478, 0.856, 19.554], [6.409, 9.503, 21.492], [7.0, 4.222, 17.36], [7.683, 9.472, 17.429], [3.634, 4.252, 23.24], [10.186, 2.496, 22.883], [1.149, 5.997, 21.483], [9.889, 1.724, 14.148], [8.888, 7.751, 23.257], [7.519, 4.251, 21.782], [0.831, 4.247, 23.301], [10.438, 4.261, 19.464], [3.681, 2.498, 21.283], [5.627, 4.299, 15.813], [3.635, 7.752, 23.234], [7.784, 7.702, 19.595], [1.399, 0.866, 17.775], [7.698, 0.676, 19.572], [10.183, 5.996, 22.882], [4.646, 0.505, 16.795], [8.888, 4.25, 23.256], [8.938, 9.508, 21.301], [4.388, 5.776, 16.39], [0.835, 0.747, 23.304], [2.525, 7.873, 19.594], [7.523, 0.752, 21.786], [3.507, 5.792, 14.595], [6.408, 2.5, 21.493], [7.518, 7.751, 21.783], [8.137, 6.167, 17.442], [0.549, 4.268, 15.344], [8.34, 8.049, 15.302], [9.686, 6.072, 15.743], [7.582, 7.724, 12.554], [8.363, 4.296, 15.725], [4.208, 1.834, 14.512], [10.701, 5.892, 17.673], [5.7, 5.82, 9.931], [2.667, 2.576, 17.629], [7.523, 0.084, 15.02], [8.309, 0.738, 13.113], [5.004, 0.415, 12.877], [0.893, 9.682, 14.751], [1.959, 4.672, 13.638], [9.189, 2.439, 19.158], [3.508, 7.835, 13.68], [5.332, 8.748, 18.663], [5.518, 3.604, 13.745], [9.696, 6.562, 13.701], [9.908, 10.151, 16.292]]}, "notes_on_the_results": {"known_limit": "Where our DFT code holds a lanthanide's 4f shell in the core, it uses pslibrary's PAW files with an added f projector. That projector was set by agreement with VASP, so a repeat in VASP isn't wholly independent. "}, "run_times": ["melt and quench of 2 cells with the learned potential PET-MAD, 64 runs (164 atoms): 2,231 to 6,120 s each on 4 vCPUs (AMD EPYC, Intel Xeon).", "r²SCAN relaxation in our DFT code, 128 runs (164 atoms): 119 to 1,340 s each on 16 vCPUs (AMD EPYC, Intel Xeon).", "HSE06 single point in our DFT code, 4 runs (164 atoms): 562 to 1,025 s each on 16 vCPUs (AMD EPYC, Intel Xeon)."]}